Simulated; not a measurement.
{"formula": "LaNiGa6", "space_group": "P4/mmm", "property": "electric field gradients and quadrupole couplings", "method": {"name": "r²SCAN", "program": "our DFT code", "known_error": "In our tests on 74 crystals, 83 quadrupole couplings of various elements lay typically 10% from the measured ones, and within 25% four times in five, though small ones can be far off."}, "notes": ["The gradients are for atoms at rest. Vzz is the tensor's principal value of largest size. A coupling is the size of eQVzz/h, for the isotope's tabulated quadrupole moment Q (Stone, IAEA, INDC(NDS)-0833, 2021). A site's number counts its element's sites in the structure's order.", "The gradient at Ni is less sure than the known error says. In our repeats of gradients over 0.3 × 10²¹ V/m² that passed our other checks, our DFT code's and VASP's sizes differed by over a quarter at 17 of 48 sites of Ni and 12 of 44 of Ir, against 4% of all others."], "caution": "Some of these results are doubtful; see the notes after them.", "values": {"sites": {"La": {"Vzz_1e21_V_per_m2": 5.08, "asymmetry": 0.0, "isotope": "139La", "quadrupole_coupling_size_MHz": 25.3, "highest_NQR_line_MHz": 5.42}, "Ni": {"Vzz_1e21_V_per_m2": -1.13, "asymmetry": 0.0, "isotope": "61Ni", "quadrupole_coupling_size_MHz": 4.44, "highest_NQR_line_MHz": 2.22}, "Ga1": {"Vzz_1e21_V_per_m2": -1.09, "asymmetry": 0.0, "Vzz_axis": "along c (towards a neighbouring Ga)", "isotope": "69Ga", "quadrupole_coupling_size_MHz": 4.53, "highest_NQR_line_MHz": 2.26}, "Ga2": {"Vzz_1e21_V_per_m2": 7.31, "asymmetry": 0.11, "Vzz_axis": "at right angles to c", "isotope": "69Ga", "quadrupole_coupling_size_MHz": 30.2, "highest_NQR_line_MHz": 15.1}}}, "structure": {"cell": {"a": 4.27, "c": 7.884}, "sites": [["La", "1a", 0, 0, 0], ["Ni", "1b", 0, 0, 0.5], ["Ga", "2h", 0.5, 0.5, 0.1535], ["Ga", "4i", 0, 0.5, 0.3377]], "relaxed_in": "r²SCAN", "starting_structure": "a calculated one from the Alexandria database"}, "ground_state": {"method": "r²SCAN", "program": "our DFT code", "energy_above_hull_meV_per_atom": 0, "magnetic_order": "none"}, "notes_on_the_results": {"notes": ["By Löwdin's projections, Ga1's p orbital along the axis of Vzz holds 0.76 electrons, and the two across it 0.76 each on average; Ga2's p orbital along the axis of Vzz holds 0.58 electrons, and the two across it 0.77 each on average. These counts move charge from anions to cations, so they compare only between sites with like neighbours, and to about 0.03 electron. In our tests an imbalance of under 0.2 electron followed the gradient poorly.", "At La and Ni, a coarser mesh of k-points may change the gradient by up to a quarter, or by 0.04 × 10²¹ V/m² where it is small."]}, "run_times": {"this_property": ["Our DFT code, r²SCAN single point with electric field gradients (8 atoms, 2,744 k-points): 14 s on 16 vCPUs (AMD EPYC).", "Our DFT code, r²SCAN single point with electric field gradients (8 atoms, 1,280 k-points): 35 s on 4 vCPUs (AMD EPYC).", "Our DFT code, r²SCAN single point (8 atoms, 576 k-points): 24 s on 4 vCPUs (AMD EPYC).", "Together these used 7.7 vCPU-minutes."]}}